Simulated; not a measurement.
{"formula": "Cu2InAlSe4", "space_group": "I-4", "property": "self-trapping of a carrier as a small polaron", "of": {"carrier": "hole"}, "method": {"name": "r²SCAN supercell at one k-point, searched from several distortions in PBEsol, with the carrier's self-interaction avoided by taking its energy from an orbital of the distorted, neutral cell and its forces from a run with a twentieth of it", "program": "VASP 6.6.1, with our DFT code for the permittivities", "known_error": "In 34 cases in oxides and halides, of which only three were free holes, it agreed with measurement on whether a carrier traps itself."}, "notes": ["A starting distortion around a single atom was calculated for Cu and Se, and for no other element.", "Only a few of the crystal's bonds and sites were distorted, so a trap elsewhere isn't ruled out.", "The remaining notes are on the crystal's structure and ground state.", "r²SCAN puts Cu's and Ag's filled d levels too high, so such a compound's gap is typically 0.6 to 1.1 eV too narrow, and can close."], "structure": {"cell": {"a": 5.697, "c": 11.364}, "sites": [["Cu", "2a", 0, 0, 0], ["Cu", "2c", 0, 0.5, 0.25], ["In", "2b", 0, 0, 0.5], ["Al", "2d", 0, 0.5, 0.75], ["Se", "8g", 0.2337, 0.2368, 0.8681]], "relaxed_in": "r²SCAN", "starting_structure": "a calculated one from the Materials Project"}, "values": {"trapping_energy_eV": 0.0}, "ground_state": {"method": "r²SCAN", "program": "our DFT code", "energy_above_hull_meV_per_atom": 4, "magnetic_order": "none"}, "notes_on_the_results": {"notes": ["The supercell has 48 atoms, and its images lie 10.7 Å apart. In that cell, at one mean-value k-point, away from Γ, VASP relaxed seven starting distortions with PBEsol, in which none bound the hole, and then the likeliest of them with r²SCAN. In r²SCAN, at that k-point, the undistorted cell's highest filled orbital is 64% on Cu and 34% on Se, counting only what lies within spheres about the atoms.", "No self-trapped hole was found. From the likeliest starting structure it spread too far to count as localised in both functionals, even when the forces that it exerts on the atoms were artificially increased. So the trapping energy is given as 0. A large polaron, wider than the cell, isn't ruled out."]}, "run_times": {"this_property": ["Our DFT code, r²SCAN single point (8 atoms, 4×4×4 k-mesh): 9 s on 4 vCPUs (Intel Xeon Platinum 8488C).", "Our DFT code, r²SCAN DFPT Γ-point phonons, permittivity and Born charges with their ground state (8 atoms, 200 k-points, further k-points of its own for the field's response): 2.2 min on 16 vCPUs (AMD EPYC)."]}}